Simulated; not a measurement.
{"material": "amorphous SiO₂/largely crystalline HfO₂ with an oxide layer of 75% Dy and 25% Gd", "family": "dipole layers between amorphous silica and largely crystalline hafnia", "design": {"dopant": "Gd", "codopant": "Dy", "share": 75}, "added_cations_1e14_per_cm2": {"Dy": 5.44, "Gd": 1.81}, "method": "Learned potentials made this structure. NEP89 quenched the two films, and PET-MAD relaxed them, and then, with every mass set to 25 u, melted the middle of the stack at 5000 K, held it at 3200 K for 4.5 ps, cooled it to 1400 K in 9 ps and then to 100 K, and relaxed it. r²SCAN in VASP at 420 eV (PAW, Γ point, dipole correction) then relaxed it for up to 12 steps, towards 0.12 eV/Å. Atoms tagged 0 stayed where the potentials put them, and those tagged 2 moved as one body. A threshold shift is the vacuum step of a blank, which is the same stack with a layer of HfO₂, less this stack's. The learned potential is poor for open 4f shells, so it melted Y in place of Dy, and only the DFT relaxation tells the two apart. There Dy is trivalent, with its 4f electrons held in the core, so their levels are left out of the gap. The learned potential is poor for open 4f shells, so it melted Y in place of Gd, and only the DFT relaxation tells the two apart. There Gd is trivalent, with its 4f electrons held in the core, so their levels are left out of the gap. Our DFT code has no PAW file of Eu, Gd or Yb with 4f in the core, so VASP calculated these cells. The undoped ones are our DFT code's.", "check_against_measurements": "This method missed its check: for six elements, differences between mean shifts were 0.32 V off, where 0.25 was allowed and predicting no change gives 0.44. That supports a large change's direction, and not its size. The other quantities are unchecked. Measured with Dy alone, in other stacks: about −0.25 V from a 1 nm cap, of which an unknown share reached the interface (Van Elshocht et al., Journal of Vacuum Science and Technology B 27, 209, 2009). Measured with Gd alone, in other stacks: about −0.35 V from a cap of unknown dose, though +0.11 V without the gate's silicon overlayer (Caraveo-Frescas et al., Applied Physics Letters, 2012).", "limits": "There is no silicon channel, gate metal or fixed charge, and the layer was put at the interface by hand. The potentials have no explicit long-range electrostatics. PET-MAD's energies favour large dipoles more than r²SCAN's do, so it probably exaggerates differences between layers. The slab's free faces can set its gap. The melt's height is fixed by an assumed volume for each oxide, which the added thickness mostly repeats.", "note": "This is one small glass. Its step scatters from glass to glass by 0.6 to 1.2 V, depending on the layer, so only the mean of many is a prediction. A state's shares are of its weight inside VASP's PAW spheres, and another division would give other shares.", "caution": "Some of these results are doubtful; see the notes after them.", "zero_of_the_shifts": "The blank only adds HfO₂ to HfO₂, which should shift nothing, yet its vacuum step lies 0.26 ± 0.05 V from that of the stack with no layer, for an unknown cause. So the zero of these shifts is unsure by about that much, and those from the blank were mostly more negative than the measured ones.", "threshold_shift_of_all_cells_V": {"mean": -0.451, "standard_error": 0.075, "cells": 128, "mean_from_the_stack_with_no_layer": -0.186}, "r2SCAN": {"vacuum_step_hafnia_less_silica_eV": 0.281, "slab_gap_eV": 3.734, "highest_filled_state_shares": {"O": 0.92, "Si": 0.0, "Hf": 0.05, "Dy": 0.02, "Gd": 0.0}, "lowest_empty_state_shares": {"O": 0.48, "Si": 0.43, "Hf": 0.01, "Dy": 0.01, "Gd": 0.07}, "threshold_shift_V": -1.698, "largest_force_left_eV_per_angstrom": 0.084, "dopants": {"Dy": {"effective_coordination_number": 6.41, "oxygen_bond_angstrom": 2.311, "share_of_its_oxygens_on_Si": 0.52, "share_of_its_oxygens_on_Hf": 0.62}, "Gd": {"effective_coordination_number": 5.8, "oxygen_bond_angstrom": 2.305, "share_of_its_oxygens_on_Si": 0.92, "share_of_its_oxygens_on_Hf": 0.31}}, "Si_O_Si_bridges": 37, "oxygens_on_one_Si": 22, "O_O_bonds": 0}, "structure_from_the_learned_potentials": {"cell_angstrom": [10.5, 10.5, 29.0], "elements": "O O O O O O Si O O O O O Si Si O O Si O O Si O O Si Si O O O Si O Si Si O O O O O Si O O O Si O O Si Si Si O Si Si Si Si Si O O Si Si O O O O O Si O O Si O O O O O O O Hf O Hf Hf O Hf Hf Hf O Hf O O O O O O O Hf Hf O Hf Hf O O O O Hf O O O Hf O O O O Hf O O O O O Hf O O O Hf Hf Hf O Hf O O O Hf Hf O O O O O O O O O O Hf Hf O O O Hf O O O Dy O O Dy O O Dy Gd O O O Dy Gd Dy O O O Dy", "tags": "11011101000011110100001111110101011001101010001011111001111110011000000121112121222212212121211121221121211211122111211112222122112212222121112211111111111111111111", "positions_angstrom": [[0.095, 4.414, 14.052], [2.012, 8.25, 12.394], [5.738, 10.232, 6.147], [9.57, 4.662, 10.114], [4.16, 3.663, 11.803], [4.862, 2.117, 9.842], [6.43, 6.566, 7.375], [0.743, 6.275, 15.759], [1.25, 0.537, 7.26], [0.655, 1.933, 5.14], [3.642, 8.702, 6.585], [6.142, 5.999, 8.897], [3.916, 6.421, 14.857], [5.137, 6.888, 9.849], [10.075, 1.249, 8.944], [10.049, 6.386, 11.929], [0.728, 7.141, 7.776], [2.258, 1.954, 9.259], [9.621, 7.134, 5.23], [8.644, 1.46, 8.114], [10.139, 5.967, 7.534], [3.02, 0.403, 5.467], [3.406, 5.11, 11.805], [10.138, 0.452, 14.158], [7.494, 7.072, 11.928], [8.315, 9.244, 10.495], [4.396, 6.022, 10.957], [3.718, 0.538, 15.265], [0.461, 9.756, 5.034], [7.137, 8.531, 11.318], [0.999, 1.764, 8.297], [5.813, 8.209, 10.436], [2.16, 6.698, 7.124], [0.744, 6.842, 9.456], [8.877, 2.803, 11.82], [4.944, 6.432, 6.661], [1.363, 0.512, 5.644], [8.003, 2.422, 9.312], [0.812, 0.306, 13.047], [7.773, 0.113, 7.888], [3.657, 1.086, 9.453], [8.379, 9.39, 5.718], [6.727, 3.964, 10.764], [7.14, 9.61, 6.775], [4.124, 10.233, 6.524], [3.674, 7.267, 7.296], [5.33, 7.129, 15.045], [10.28, 2.947, 6.124], [8.598, 6.365, 12.831], [0.288, 5.742, 10.585], [8.744, 8.367, 15.34], [8.324, 3.61, 10.513], [1.51, 7.628, 18.212], [0.056, 8.493, 7.181], [9.87, 8.713, 5.728], [5.491, 2.892, 11.161], [8.687, 0.792, 13.457], [9.056, 7.336, 14.063], [6.187, 1.765, 12.082], [1.764, 5.208, 11.312], [2.755, 7.561, 15.047], [9.252, 5.818, 6.177], [8.962, 2.128, 6.663], [3.348, 5.749, 13.316], [0.142, 4.764, 15.635], [9.746, 4.379, 5.534], [3.961, 7.389, 8.891], [6.796, 8.162, 7.438], [7.65, 5.815, 6.583], [4.055, 0.388, 8.018], [0.745, 3.134, 7.44], [3.288, 0.068, 10.656], [5.216, 6.654, 22.435], [8.755, 1.645, 20.322], [2.554, 10.038, 12.43], [0.103, 7.616, 19.782], [5.216, 2.77, 23.909], [7.358, 8.382, 19.877], [3.466, 4.066, 23.539], [5.0, 0.585, 18.415], [1.716, 2.77, 23.911], [6.967, 9.317, 23.536], [10.466, 0.287, 22.15], [6.966, 2.816, 21.954], [4.074, 0.077, 13.723], [5.219, 8.022, 23.906], [5.216, 10.462, 23.961], [9.073, 4.581, 16.104], [3.464, 2.815, 21.954], [8.476, 5.681, 17.739], [3.466, 9.316, 23.536], [2.286, 10.434, 15.648], [6.964, 4.066, 23.539], [10.342, 3.608, 19.813], [6.261, 2.143, 17.959], [10.331, 5.581, 18.671], [3.466, 0.288, 22.147], [5.183, 1.424, 20.267], [8.714, 6.652, 22.437], [10.47, 8.066, 21.95], [1.646, 1.566, 20.391], [3.286, 1.678, 18.242], [10.466, 9.314, 23.538], [1.789, 4.118, 19.627], [3.467, 5.539, 22.15], [9.212, 9.266, 19.665], [6.479, 9.688, 18.657], [1.716, 6.652, 22.434], [0.561, 10.367, 17.697], [9.09, 7.578, 16.705], [8.335, 4.173, 19.293], [8.717, 8.021, 23.907], [8.716, 10.463, 23.966], [6.999, 2.735, 19.774], [3.995, 6.863, 18.107], [1.428, 9.291, 20.086], [10.467, 2.814, 21.957], [8.739, 3.166, 13.992], [0.138, 0.36, 19.552], [3.408, 2.967, 19.794], [1.151, 3.896, 16.535], [5.217, 1.403, 22.436], [3.467, 8.065, 21.952], [1.716, 5.212, 23.962], [5.216, 5.212, 23.963], [5.385, 5.614, 18.887], [1.716, 1.402, 22.438], [8.718, 2.771, 23.911], [6.959, 7.102, 18.329], [5.435, 4.048, 20.168], [8.712, 5.212, 23.965], [6.965, 5.538, 22.149], [1.811, 6.679, 20.413], [6.97, 8.067, 21.951], [1.716, 8.02, 23.905], [6.969, 0.29, 22.148], [1.717, 10.461, 23.964], [3.153, 8.127, 19.687], [10.465, 4.066, 23.54], [3.876, 9.407, 18.345], [5.213, 7.132, 20.333], [8.713, 6.852, 20.317], [8.718, 1.403, 22.439], [10.464, 5.538, 22.151], [6.58, 4.896, 17.385], [10.49, 2.246, 18.478], [5.571, 8.336, 16.851], [9.988, 9.496, 15.004], [3.785, 5.117, 15.778], [1.22, 8.665, 16.424], [7.353, 9.16, 15.381], [10.27, 1.786, 15.064], [6.461, 0.421, 14.159], [1.238, 6.599, 13.555], [3.666, 2.122, 15.476], [8.089, 4.931, 13.274], [3.977, 4.223, 18.207], [1.42, 1.753, 16.809], [8.07, 0.701, 11.312], [2.163, 5.48, 17.733], [5.044, 0.008, 16.119], [6.765, 9.652, 12.425], [7.026, 2.592, 14.825], [5.278, 3.49, 16.28]]}, "structure_after_r2SCAN": {"cell_angstrom": [10.5, 10.5, 29.0], "elements": "O O O O O O Si O O O O O Si Si O O Si O O Si O O Si Si O O O Si O Si Si O O O O O Si O O O Si O O Si Si Si O Si Si Si Si Si O O Si Si O O O O O Si O O Si O O O O O O O Hf O Hf Hf O Hf Hf Hf O Hf O O O O O O O Hf Hf O Hf Hf O O O O Hf O O O Hf O O O O Hf O O O O O Hf O O O Hf Hf Hf O Hf O O O Hf Hf O O O O O O O O O O Hf Hf O O O Hf O O O Dy O O Dy O O Dy Gd O O O Dy Gd Dy O O O Dy", "tags": "11011101000011110100001111110101011001101010001011111001111110011000000121112121222212212121211121221121211211122111211112222122112212222121112211111111111111111111", "positions_angstrom": [[0.279, 4.33, 13.882], [2.208, 8.248, 12.276], [5.738, 10.232, 6.147], [9.618, 4.63, 10.06], [4.239, 3.53, 11.797], [4.904, 2.164, 9.739], [6.43, 6.566, 7.375], [0.936, 6.195, 15.592], [1.25, 0.537, 7.26], [0.655, 1.933, 5.14], [3.642, 8.702, 6.585], [6.142, 5.999, 8.897], [4.122, 6.361, 14.692], [5.122, 6.851, 9.851], [10.078, 1.226, 8.943], [10.142, 6.353, 11.854], [0.728, 7.141, 7.776], [2.272, 1.971, 9.233], [9.621, 7.134, 5.23], [8.644, 1.46, 8.114], [10.139, 5.967, 7.534], [3.02, 0.403, 5.467], [3.457, 4.962, 11.739], [10.303, 0.409, 14.024], [7.602, 6.967, 11.808], [8.313, 9.109, 10.28], [4.403, 5.844, 10.83], [3.924, 0.486, 15.054], [0.461, 9.756, 5.034], [7.215, 8.429, 11.23], [0.999, 1.764, 8.297], [5.777, 8.138, 10.522], [2.16, 6.698, 7.124], [0.793, 6.82, 9.432], [8.979, 2.766, 11.757], [4.944, 6.432, 6.661], [1.363, 0.512, 5.644], [8.024, 2.439, 9.274], [0.912, 0.286, 12.849], [7.773, 0.113, 7.888], [3.689, 1.129, 9.427], [8.379, 9.39, 5.718], [6.786, 3.956, 10.757], [7.14, 9.61, 6.775], [4.124, 10.233, 6.524], [3.674, 7.267, 7.296], [5.54, 7.087, 14.802], [10.28, 2.947, 6.124], [8.7, 6.316, 12.759], [0.35, 5.679, 10.529], [8.939, 8.333, 15.247], [8.376, 3.59, 10.498], [1.783, 7.567, 17.975], [0.056, 8.493, 7.181], [9.87, 8.713, 5.728], [5.585, 2.827, 11.094], [8.841, 0.749, 13.359], [9.165, 7.299, 13.965], [6.325, 1.646, 11.903], [1.82, 5.104, 11.23], [2.974, 7.499, 14.938], [9.252, 5.818, 6.177], [8.962, 2.128, 6.663], [3.452, 5.678, 13.203], [0.369, 4.673, 15.466], [9.746, 4.379, 5.534], [3.961, 7.389, 8.891], [6.796, 8.162, 7.438], [7.65, 5.815, 6.583], [4.055, 0.388, 8.018], [0.745, 3.134, 7.44], [3.359, 0.12, 10.632], [5.513, 6.57, 22.152], [9.033, 1.554, 20.059], [2.701, 10.038, 12.392], [0.381, 7.562, 19.524], [5.513, 2.686, 23.626], [7.638, 8.3, 19.617], [3.763, 3.982, 23.256], [5.275, 0.507, 18.185], [2.013, 2.686, 23.628], [7.264, 9.233, 23.253], [10.763, 0.203, 21.867], [7.263, 2.732, 21.671], [4.339, 0.044, 13.526], [5.516, 7.938, 23.624], [5.513, 10.378, 23.678], [9.308, 4.474, 15.956], [3.761, 2.731, 21.671], [8.725, 5.596, 17.595], [3.763, 9.232, 23.253], [2.464, 10.359, 15.303], [7.261, 3.982, 23.256], [10.629, 3.548, 19.583], [6.542, 2.038, 17.725], [10.615, 5.481, 18.439], [3.763, 0.204, 21.864], [5.467, 1.349, 20.013], [9.011, 6.568, 22.154], [10.767, 7.982, 21.667], [1.958, 1.472, 20.12], [3.583, 1.606, 17.989], [10.764, 9.23, 23.255], [2.068, 4.034, 19.407], [3.764, 5.454, 21.866], [9.49, 9.189, 19.407], [6.722, 9.593, 18.438], [2.013, 6.568, 22.151], [0.841, 10.307, 17.477], [9.387, 7.548, 16.585], [8.621, 4.091, 19.085], [9.014, 7.937, 23.624], [9.013, 10.379, 23.683], [7.277, 2.655, 19.522], [4.258, 6.785, 17.886], [1.695, 9.217, 19.833], [10.764, 2.73, 21.674], [8.92, 3.117, 13.91], [0.408, 0.29, 19.326], [3.67, 2.874, 19.552], [1.42, 3.824, 16.326], [5.514, 1.319, 22.153], [3.764, 7.981, 21.669], [2.013, 5.128, 23.679], [5.513, 5.128, 23.68], [5.649, 5.53, 18.67], [2.013, 1.318, 22.155], [9.014, 2.687, 23.628], [7.206, 7.017, 18.08], [5.741, 3.965, 19.923], [9.01, 5.128, 23.682], [7.262, 5.454, 21.866], [2.093, 6.606, 20.139], [7.267, 7.982, 21.668], [2.013, 7.936, 23.622], [7.266, 0.206, 21.865], [2.014, 10.377, 23.681], [3.415, 8.056, 19.443], [10.762, 3.982, 23.257], [4.14, 9.332, 18.118], [5.516, 7.06, 20.074], [8.989, 6.765, 20.012], [9.015, 1.319, 22.156], [10.761, 5.454, 21.868], [6.845, 4.787, 17.204], [10.781, 2.179, 18.266], [5.746, 8.239, 16.676], [10.171, 9.447, 14.84], [4.043, 5.056, 15.612], [1.418, 8.606, 16.223], [7.545, 9.112, 15.318], [10.461, 1.732, 14.937], [6.661, 0.349, 14.072], [1.375, 6.588, 13.422], [3.844, 2.066, 15.274], [8.231, 4.875, 13.211], [4.238, 4.153, 18.012], [1.68, 1.693, 16.596], [8.248, 0.592, 11.201], [2.416, 5.412, 17.54], [5.224, -0.053, 15.937], [7.007, 9.553, 12.372], [7.195, 2.525, 14.671], [5.48, 3.41, 16.12]]}, "notes_on_the_results": {"known_limit": "Where our DFT code holds a lanthanide's 4f shell in the core, it uses pslibrary's PAW files with an added f projector. That projector was set by agreement with VASP, so a repeat in VASP isn't wholly independent. "}, "run_times": ["melt and quench of 2 cells with the learned potential PET-MAD, 64 runs (164 atoms): 3,601 to 6,739 s each on 4 vCPUs (AMD EPYC).", "r²SCAN relaxation in VASP, 128 runs (164 atoms): 1,107 to 6,938 s each on 16 vCPUs (AMD EPYC, Intel Xeon).", "HSE06 single point in VASP, 4 runs (164 atoms): 1,391 to 2,169 s each on 16 vCPUs (AMD EPYC, Intel Xeon)."]}